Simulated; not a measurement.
{"formula": "Na2VBr4", "space_group": "Cmmm", "property": "band gap", "method": {"name": "HSE06, without phonons or spin–orbit coupling", "program": "dft", "known_error": "In our tests on 44 magnetic insulators of 3d metals, HSE06 missed the measured gap, mostly an edge of absorption, by 0.7 eV on average, and was usually too wide."}, "notes": ["Excitations within a partly filled d shell can absorb light far below this gap.", "Coordinates of k are in the reciprocal axes of the conventional cell.", "The remaining notes are on the crystal's structure and ground state.", "r²SCAN+U+rVV10 can choose the wrong magnetic order, or give one to a crystal that really has none."], "caution": "The crystal's structure or ground state is in some doubt; see the notes after the results.", "values": {"band_gap_eV": 3.93, "gap_type": "direct", "valence_top_at": "zone-boundary point k = (0, 1, 0)", "conduction_bottom_at": "zone-boundary point k = (0, 1, 0)", "least_direct_gap_eV": 3.93, "sizes_of_the_largest_moments_within_atomic_spheres_μB": {"V": 2.62}}, "structure": {"cell": {"a": 8.36, "b": 11.569, "c": 3.963}, "sites": [["Na", "4e", 0.25, 0.25, 0], ["V", "2c", 0.5, 0, 0.5], ["Br", "4g", 0.2819, 0, 0], ["Br", "4j", 0, 0.2688, 0.5]], "relaxed_in": "r²SCAN+U+rVV10 (U = 1 eV on V)", "starting_structure": "a calculated one, made by putting other elements into a structure from the Materials Project or the Crystallography Open Database and relaxing it with the learned potential PET-OMat"}, "ground_state": {"method": "r²SCAN+U+rVV10", "program": "dft", "energy_above_hull_meV_per_atom": 18, "band_gap_eV": 2.92, "magnetic_order": "ferromagnetic", "kind_of_order_is_decided_in_this_method": false}, "notes_on_the_results": {"notes": ["Both edges belong to the majority spin.", "The remaining notes are on the crystal's structure and ground state.", "The magnetic order is undecided, since the lowest states are too close to rank with confidence.", "The gap depends on the order: in r²SCAN+U+rVV10 and on the same k-points, another state, with opposed spins and no net moment, has a gap that is 0.20 eV wider."]}, "run_times": {"this_property": ["HSE06 single point with band energies (7 atoms, 54 k-points, bands at 5 k-points, spin-polarised): 15 s on 16 vCPUs (AMD EPYC 9R45)."]}}